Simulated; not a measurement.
{"formula": "Tl2FeSbO6", "space_group": "P1", "property": "band gap", "method": {"name": "HSE06, without phonons or spin–orbit coupling", "program": "dft", "known_error": "In our tests HSE06 left no gap in two magnets that are measured to have one of about 1 eV or more."}, "notes": ["The calculation keeps the crystal's symmetry, so it could miss a gap that needs orbitals or charges to order, or atoms to pair.", "The remaining notes are on the crystal's structure and ground state.", "r²SCAN+U can choose the wrong magnetic order, or give one to a crystal that really has none."], "caution": "The crystal's structure or ground state is in some doubt; see the notes after the results.", "structure": {"cell": {"a": 5.546, "b": 5.582, "c": 5.728, "alpha": 91.78, "beta": 117.88, "gamma": 119.11}, "sites": [["Tl", "1a", 0, 0, 0], ["Tl", "1a", 0.0343, 0.516, 0.5455], ["Fe", "1a", 0.5538, 0.7789, 0.3283], ["Sb", "1a", 0.5665, 0.2855, 0.849], ["O", "1a", 0.0416, 0.4093, 0.1085], ["O", "1a", 0.0915, 0.1371, 0.6326], ["O", "1a", 0.4749, 0.0724, 0.1095], ["O", "1a", 0.5013, 0.9539, 0.6248], ["O", "1a", 0.68, 0.5463, 0.6356], ["O", "1a", 0.6975, 0.6445, 0.1112]], "relaxed_in": "r²SCAN+U (U = 2.5 eV on Fe)", "starting_structure": "a calculated one from the Alexandria database"}, "values": {"band_gap_eV": 0.0, "sizes_of_the_largest_moments_within_atomic_spheres_μB": {"Fe": 3.45, "Tl": 0.15, "O": 0.12}}, "ground_state": {"method": "r²SCAN+U", "program": "dft", "energy_above_hull_meV_per_atom": 178, "band_gap_eV": 0.0, "band_gap_with_spin_orbit_eV": 0.0, "magnetic_order": "antiferromagnetic"}, "notes_on_the_results": {"notes": ["The valence and conduction bands overlap, by at least 0.11 eV.", "The remaining notes are on the crystal's structure and ground state.", "The crystal comes out as a metal with its U, which suits insulators: a U favours moments, and an order of charges or orbitals that would open a gap can be missed."]}, "run_times": {"this_property": ["HSE06 single point with band energies, 2 runs (20 atoms, 64 k-points, bands at 4 k-points, spin-polarised): 5.0 to 5.8 min each on 16 vCPUs (Intel Xeon).", "PBEsol+U single point, 2 runs (20 atoms, 12 k-points, spin-polarised): 18 to 24 s each on 4 vCPUs (Intel Xeon).", "PBEsol+U search for the lowest filling of the orbitals (20 atoms, 12 k-points, spin-polarised, light settings): 85 s on 4 vCPUs (Intel Xeon).", "Together these used 3.0 vCPU-hours."]}}